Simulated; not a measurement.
{"formula": "EuTiO3", "space_group": "Pm-3m", "property": "electric field gradients and quadrupole couplings", "method": {"name": "r²SCAN", "program": "dft", "known_error": "In our tests on 74 crystals, none a known magnet or with a U, 83 quadrupole couplings lay typically 10% from the measured ones, but small ones can be far off, and in four salts with nearly degenerate d orbitals Fe's Mössbauer splittings were mostly 1.6 to 3 times too large."}, "notes": ["The gradients are for atoms at rest. Vzz is the tensor's principal value of largest size. A coupling is the size of eQVzz/h, for the isotope's tabulated quadrupole moment Q (Stone, IAEA, INDC(NDS)-0833, 2021).", "Spin–orbit coupling is left out, which can move the gradients at and beside Eu. In our tests it moved some heavy elements' by next to nothing, and Bi's in Bi₂Se₃ by over half.", "The gradients are those of the magnetic state, whose order, uneven filling of the orbitals or slight distortion can give a site a gradient or an asymmetry that the structure's symmetry forbids. Where it makes a site's atoms differ, the largest is given. An NQR line leaves out the hyperfine field of that order, which would split it.", "The remaining notes are on the crystal's structure and ground state.", "A real form can lie above another if it is made at high pressure or temperature. DFT can also misrank two forms, as r²SCAN puts rutile above anatase, and hcp Co above bcc.", "r²SCAN can make the volume of a compound of divalent Eu 5% too small.", "r²SCAN can choose the wrong magnetic order in a metal."], "caution": "The crystal's structure or ground state is in some doubt; see the notes after the results.", "values": {"sites": {"Eu": {"Vzz_1e21_V_per_m2": 0.0}, "Ti": {"Vzz_1e21_V_per_m2": 0.0}, "O": {"Vzz_1e21_V_per_m2": 0.35, "asymmetry": 0.0, "Vzz_axis": "along ⟨100⟩ (towards a neighbouring Ti)", "isotope": "17O", "quadrupole_coupling_size_MHz": 0.215, "highest_NQR_line_MHz": 0.065}}}, "structure": {"cell": {"a": 3.899}, "sites": [["Eu", "1a", 0, 0, 0], ["Ti", "1b", 0.5, 0.5, 0.5], ["O", "3c", 0, 0.5, 0.5]], "relaxed_in": "r²SCAN", "starting_structure": "a measured one from the Crystallography Open Database"}, "ground_state": {"method": "r²SCAN", "program": "dft", "energy_above_hull_meV_per_atom": 15, "magnetic_order": "antiferromagnetic", "kind_of_order_is_decided_in_this_method": false}, "notes_on_the_results": {"notes": ["Among the atoms of O, Vzz lies along 3 different directions.", "By Löwdin's projections, O's p orbital along the axis of Vzz holds 1.63 electrons, and the two across it 1.67 each on average. These counts move charge from anions to cations, so they compare only between sites with like neighbours, and to about 0.03 electron. In our tests an imbalance of under 0.2 electron followed the gradient poorly.", "The remaining notes are on the crystal's structure and ground state.", "The crystal lies 15 meV per atom above another structure of this formula, one built by analogy with a form of CaTiO₃, in space group Pnma.", "The magnetic order is undecided, since the lowest states are too close to rank with confidence.", "r²SCAN puts europium's filled 4f states too high, which often closes a gap. In that functional the crystal's electrons nearly fill whole bands, so the real one may well be a semiconductor."]}, "run_times": {"this_property": ["r²SCAN single point with electric field gradients, 2 runs (10 atoms, spin-polarised): 21 s (12×12×12 k-mesh) and 23 s (15×15×15 k-mesh) on 16 vCPUs (AMD EPYC).", "r²SCAN single point (10 atoms, 9×9×9 k-mesh, spin-polarised): 42 s on 4 vCPUs (AMD EPYC).", "Together these used 15 vCPU-minutes."]}}